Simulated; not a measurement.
{"formula": "Mn2Sn", "space_group": "P6_3/mmc", "property": "plasma frequency and Fermi velocity", "method": {"name": "r²SCAN", "program": "The DFT code and BoltzTraP2 26.3.1", "known_error": "In our tests on 28 metals, its plasma frequencies missed the measured ones by 13% in the median and were mostly too high, most of all in the magnets Fe and FeSn, at 1.7 and 2.6 times the measured."}, "notes": ["BoltzTraP2 interpolated the bands from 446 irreducible k-points. The sums over the Fermi surface are at 300 K, without spin–orbit coupling, averaged over magnetic domains. The plasma frequency is Drude's, unscreened. All electrons are taken to have one mean free path λ, which isn't calculated. Correlations that make electrons heavier are left out.", "These are the figures of the magnetic order that is given, and can change much with that order.", "The remaining notes are on the crystal's structure and ground state.", "r²SCAN can give a metal moments that are too large, or that the real one lacks, and can choose the wrong order.", "r²SCAN's large moments on Mn made several metals' volumes over 5% too large in our tests."], "caution": "The crystal's structure or ground state is in some doubt; see the notes after the results.", "structure": {"cell": {"a": 4.675, "c": 5.625}, "sites": [["Mn", "2a", 0, 0, 0], ["Mn", "2c", "1/3", "2/3", 0.25], ["Sn", "2d", "1/3", "2/3", 0.75]], "relaxed_in": "r²SCAN", "starting_structure": "a calculated one from the Alexandria database"}, "values": {"plasma_frequency_eV": 2.97, "rms_fermi_velocity_1e5_m_per_s": 3.36, "resistivity_times_mean_free_path_1e-16_ohm_m2": 21.9, "lowest_plasma_frequency_eV": 2.85, "highest_plasma_frequency_eV": 3.21, "resistivity_times_mean_free_path_along_best_axis_1e-16_ohm_m2": 18.8, "resistivity_times_mean_free_path_along_worst_axis_1e-16_ohm_m2": 23.9}, "ground_state": {"method": "r²SCAN", "program": "dft", "energy_above_hull_meV_per_atom": 45, "magnetic_order": "antiferromagnetic"}, "notes_on_the_results": {"notes": ["The plasma frequency is 2.85 eV in the ab plane and 3.21 along c, with a root mean square of 2.97. On their own k-mesh, these sums have 0.53 states per eV and atom at the Fermi level.", "The resistivity times λ is 23.9 × 10⁻¹⁶ Ω m² in the ab plane and 18.8 along c, with a harmonic mean of 21.9.", "The remaining notes are on the crystal's structure and ground state.", "In its magnetic order, a distortion shifts atoms by up to 0.02 Å, which is averaged out in the structure that is given."]}, "run_times": {"this_property": ["r²SCAN single point with band energies, 5 runs (12 atoms, 420 k-points, spin-polarised): from 11 s (bands at 72 k-points) to 42 s (bands at 446 k-points) on 16 vCPUs, summing to 2.1 min.", "BoltzTraP2, band interpolation and Boltzmann transport, 3 runs (12 atoms, 12 bands): from 4 s (72 irreducible k-points) to 5 s (446 irreducible k-points) on 4 vCPUs (AMD EPYC), summing to 13 s.", "Together these used 34 vCPU-minutes."]}}